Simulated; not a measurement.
{"material": "Pm-3m VRh₃(100) on Pm-3m SmRh(100)", "family": "joints between two conductors", "design": {"substrate": "SmRh", "film": "VRh3", "fit": 1}, "method": "One abrupt interface between two stoichiometric slabs in vacuum, at 0 K, with the film strained to the substrate. Indices are on the axes of each space group's standard setting. Each crystal was relaxed beforehand in r²SCAN+rVV10 in VASP. The learned potential PET-MAD ranked its faces and endings, and with D3 chose the arrangement, and but for magnetic metals and some other magnets set the film's thinning and inner displacements and each slab's far face, which DFT holds as they are. r²SCAN+rVV10 in our DFT code (PAW, 480 eV, dipole correction) relaxed up to 6 Å on each side of the interface, and the same atoms of each slab alone, for up to three pairs of endings. The values are those of the pair with the highest work of separation less the cost of its two cuts, which is the potential's less what the bare slabs gain in DFT.", "check_against_measurements": {"summary": "The works were compared with published values for 30 pairs. The 6 pairs of solid elements, whose values rest on estimated surface energies, were 0.27 J/m² off (root mean square), but the 24 of a metal on a carbide, nitride or boride, mostly measured as liquid drops and then raised by 28% (the median by which the solid metals' calculated surface energies exceed their liquids' measured surface tensions), were 1.3 J/m² too high on average, and their differences hardly beat predicting none (1.15 against 1.26 J/m²). The work functions of 41 faces, nearly all of elements, were 0.31 eV off, and 0.11 eV too low on average. Works between other compounds, and the distance, are unchecked. About a fifth of the library was added after this comparison: most of its magnets, ordered alloys and semimetals, every crystal of over 24 atoms, and those with Pr, Nd or a noble gas.", "properties": {"work of separation": {"bar": "missed, with an error in a change of 1.18 J/m², against a bar of 0.45 and 1.44 for predicting no change", "least_change_taken_as_resolved": "1.45 J/m²"}, "contact potential": {"bar": "missed, with an error in a change of 0.41 eV, against a bar of 0.30 and 0.82 for predicting no change", "least_change_taken_as_resolved": "0.45 eV"}}}, "known_limit": "Where our DFT code holds a lanthanide's 4f shell in the core, it uses pslibrary's PAW files with an added f projector. That projector was set by agreement with VASP, so a repeat in VASP isn't wholly independent.", "warnings": ["The 4f electrons of Sm are held in the core, as for a trivalent atom, by pslibrary's PAW files with an added f projector that was set by agreement with VASP.", "Nothing tests how far the two crystals would react in time, or whether this interface could be grown. Other faces, endings or oxygen contents can give very different values."], "caution": "Some of these results are doubtful; see the notes after them.", "substrate": {"formula": "SmRh", "space_group": "Pm-3m", "lattice_lengths_A": [3.468, 3.468, 3.468], "face": "(100)", "cells_in_the_ending": 1, "outer_planes_before_relaxing": "Rh, Sm at 1.7 Å", "on_the_relaxed_bare_face": "each element's outermost atom lies at a depth of 0.0 Å for Rh and 1.2 Å for Sm", "bare_work_function_eV": 4.14}, "film": {"formula": "VRh3", "space_group": "Pm-3m", "lattice_lengths_A": [3.769, 3.769, 3.769], "face": "(100)", "cells_in_the_ending": 1, "outer_planes_before_relaxing": "VRh, Rh₂ at 1.9 Å", "on_the_relaxed_bare_face": "each element's outermost atom lies at a depth of 0.0 Å for Rh and 0.3 Å for V", "note": "The lattice lengths are the unstrained crystal's, and the bare levels the strained film's.", "bare_work_function_eV": 4.93}, "fit": "4 cells of VRh₃(100) on 5 of SmRh(100), with [001] along [012], in 60.1 Å² and 104 atoms; the film is strained by +2.9% and +2.9% in the plane and −2.5% along its normal", "values": {"work_of_separation_J_per_m2": 4.51, "shortest_distance_across_A": 2.36, "contact_potential_eV": 0.79}, "standard_errors": {}, "definitions": {"work_of_separation_J_per_m2": "The energy to part the interface into two relaxed slabs, with the film still strained.", "shortest_distance_across_A": "The shortest distance between an atom of the substrate and one of the film.", "contact_potential_eV": "The film's work function less the substrate's, on the bare faces that join."}, "search": ["the learned potential PET-MAD, with D3's dispersion, relaxed 32 placings of 4 pairs of endings, and has a work of separation of 4.81 J/m² for this one", "SmRh ends, before relaxing and in one cell of its face, in Rh, Sm at 1.7 Å", "VRh₃ ends, before relaxing and in one cell of its face, in VRh, Rh₂ at 1.9 Å", "the potential has no spin, and was given Y in place of Sm"], "other_endings": ["in the same DFT with SmRh ending in Sm, Rh at 1.7 Å and VRh₃ ending in Rh₂, VRh at 1.9 Å, which ranks 0.92 J/m² behind: contact potential +1.33 eV and work of separation 3.61 J/m², with a bare work function of 3.37 eV for SmRh, a bare work function of 4.70 eV for VRh₃ and Rh–Sm nearest across (its joined cell's furthest atom, of Rh, moved 0.28 Å)", "in the same DFT with VRh₃ ending in Rh₂, VRh at 1.9 Å, which ranks 0.97 J/m² behind: contact potential +0.56 eV and work of separation 3.59 J/m², with a bare work function of 4.70 eV for VRh₃ and Rh–Rh nearest across (its joined cell's furthest atom, of Rh, moved 0.68 Å)"], "bonding": "shortest distance across 2.36 Å (V–Rh, the film's atom first); contacts within 1.17 times their covalent radii and 0.7 Å of both atoms' shortest: V–Rh 13.3 per nm² at 2.36–3.05 Å, Rh–Rh 20.0 per nm² at 2.45–3.07 Å, Rh–Sm 3.3 per nm² at 3.02–3.30 Å", "structure": {"cell_A": [[3.468, 6.936, 0.0], [-6.936, 3.468, 0.0], [0.0, 0.0, 40.32]], "symbols": "Sm Rh Sm Rh Sm Rh Sm Rh Sm Rh Sm Rh Sm Rh Sm Rh Sm Rh Sm Rh Sm Rh Sm Rh Sm Rh Sm Rh Sm Rh Sm Rh Sm Rh Sm Rh Sm Rh Sm Rh Rh Rh V Rh Rh Rh V Rh Rh Rh V Rh Rh Rh V Rh Rh Rh V Rh Rh Rh V Rh Rh Rh V Rh Rh Rh V Rh Rh Rh V Rh Rh Rh V Rh Rh Rh V Rh Rh Rh V Rh Rh Rh V Rh Rh Rh V Rh Rh Rh V Rh Rh Rh V Rh", "substrate_atoms": 40, "positions_from_the_learned_potential_A": [[-3.47, 3.47, 7.24], [-1.74, 5.2, 8.76], [-3.46, 3.47, 10.53], [-1.73, 5.2, 12.16], [-3.47, 3.47, 13.89], [-1.75, 5.22, 15.54], [-3.3, 3.53, 17.54], [-0.66, 4.7, 19.4], [-3.47, 6.94, 7.24], [-1.74, 8.67, 8.76], [-3.46, 6.94, 10.53], [-1.73, 8.67, 12.16], [-3.47, 6.94, 13.89], [-1.67, 8.64, 15.56], [-3.49, 6.91, 17.37], [-2.07, 9.1, 18.73], [-6.93, 3.47, 7.24], [-5.2, 5.2, 8.76], [-6.93, 3.47, 10.53], [-5.2, 5.2, 12.16], [0.0, 0.0, 13.89], [-5.11, 5.21, 15.51], [3.45, 6.91, 16.86], [-5.49, 5.03, 18.53], [0.0, 3.47, 7.24], [1.73, 5.2, 8.76], [0.0, 3.47, 10.53], [1.73, 5.2, 12.16], [0.0, 3.47, 13.89], [1.69, 5.18, 15.49], [0.07, 3.48, 17.13], [1.94, 5.42, 18.65], [0.0, 6.94, 7.24], [-1.74, 1.73, 8.76], [0.0, 6.94, 10.53], [-1.73, 1.73, 12.16], [0.0, 6.94, 13.89], [-1.84, 1.77, 15.52], [-0.17, 6.96, 17.44], [-1.52, 1.5, 18.49], [-3.76, 6.15, 33.08], [-2.9, 3.54, 33.08], [-4.62, 4.41, 31.48], [-2.04, 5.27, 31.36], [-3.77, 6.14, 29.53], [-2.9, 3.54, 29.53], [-4.63, 4.41, 27.74], [-2.03, 5.28, 27.74], [-3.77, 6.14, 25.91], [-2.9, 3.54, 25.91], [-4.65, 4.38, 24.12], [-1.98, 5.26, 24.05], [-3.8, 6.14, 22.39], [-2.88, 3.56, 22.21], [-4.75, 4.33, 20.67], [-2.9, 5.62, 19.93], [-2.03, 9.61, 33.08], [-1.16, 7.01, 33.08], [-2.89, 7.88, 31.48], [-0.3, 8.74, 31.36], [-2.03, 9.61, 29.53], [-1.17, 7.01, 29.53], [-2.9, 7.88, 27.74], [-0.3, 8.74, 27.74], [-2.03, 9.61, 25.91], [-1.17, 7.01, 25.91], [-2.86, 7.88, 24.12], [-0.34, 8.74, 24.06], [-2.03, 9.55, 22.23], [-1.22, 6.98, 22.14], [-3.11, 7.95, 20.51], [-0.08, 8.68, 20.32], [-0.3, 4.41, 33.08], [0.57, 1.81, 33.08], [-1.16, 2.68, 31.48], [1.43, 3.54, 31.36], [-0.3, 4.41, 29.53], [0.57, 1.81, 29.53], [-1.17, 2.67, 27.74], [1.44, 3.54, 27.74], [-0.3, 4.41, 25.91], [0.57, 1.81, 25.91], [-1.14, 2.76, 24.12], [1.38, 3.58, 24.09], [-0.29, 4.42, 22.17], [0.55, 1.8, 22.31], [-1.19, 2.58, 20.59], [1.54, 3.43, 20.4], [1.44, 7.88, 33.08], [2.31, 5.27, 33.08], [0.58, 6.15, 31.48], [3.17, 7.01, 31.36], [1.43, 7.88, 29.53], [2.3, 5.28, 29.53], [0.57, 6.14, 27.74], [3.17, 7.01, 27.74], [1.43, 7.88, 25.91], [2.3, 5.27, 25.91], [0.5, 6.11, 24.1], [3.22, 6.98, 24.11], [1.46, 7.89, 22.38], [2.29, 5.3, 22.3], [0.72, 6.32, 20.58], [3.2, 7.06, 20.39]], "relaxed_positions_A": [[-3.47, 3.47, 7.24], [-1.74, 5.2, 8.76], [-3.46, 3.47, 10.53], [-1.73, 5.2, 12.16], [-3.47, 3.47, 13.89], [-1.77, 5.22, 15.57], [-3.32, 3.5, 17.64], [-0.66, 4.68, 19.59], [-3.47, 6.94, 7.24], [-1.74, 8.67, 8.76], [-3.46, 6.94, 10.53], [-1.73, 8.67, 12.16], [-3.47, 6.94, 13.89], [-1.65, 8.61, 15.58], [-3.5, 6.9, 17.45], [-2.11, 9.08, 18.83], [-6.93, 3.47, 7.24], [-5.2, 5.2, 8.76], [-6.93, 3.47, 10.53], [-5.2, 5.2, 12.16], [0.0, 0.0, 13.89], [-5.08, 5.21, 15.55], [3.45, 6.89, 16.89], [-5.5, 5.02, 18.65], [0.0, 3.47, 7.24], [1.73, 5.2, 8.76], [0.0, 3.47, 10.53], [1.73, 5.2, 12.16], [0.0, 3.47, 13.89], [1.66, 5.16, 15.53], [0.03, 3.49, 17.21], [1.92, 5.44, 18.76], [0.0, 6.94, 7.24], [-1.74, 1.73, 8.76], [0.0, 6.94, 10.53], [-1.73, 1.73, 12.16], [0.0, 6.94, 13.89], [-1.85, 1.78, 15.56], [-0.19, 6.95, 17.53], [-1.48, 1.48, 18.62], [-3.75, 6.15, 33.21], [-2.88, 3.54, 33.21], [-4.61, 4.42, 31.6], [-2.02, 5.28, 31.49], [-3.76, 6.15, 29.65], [-2.89, 3.55, 29.65], [-4.62, 4.41, 27.87], [-2.02, 5.28, 27.87], [-3.75, 6.15, 26.03], [-2.89, 3.55, 26.03], [-4.64, 4.39, 24.26], [-1.97, 5.27, 24.17], [-3.79, 6.14, 22.51], [-2.85, 3.57, 22.32], [-4.75, 4.31, 20.8], [-2.87, 5.61, 20.11], [-2.02, 9.62, 33.21], [-1.15, 7.01, 33.21], [-2.88, 7.89, 31.6], [-0.29, 8.75, 31.49], [-2.02, 9.61, 29.65], [-1.15, 7.01, 29.65], [-2.89, 7.88, 27.87], [-0.28, 8.75, 27.87], [-2.02, 9.62, 26.03], [-1.15, 7.01, 26.03], [-2.86, 7.87, 24.26], [-0.31, 8.75, 24.19], [-2.02, 9.55, 22.36], [-1.21, 6.98, 22.25], [-3.06, 7.95, 20.67], [-0.09, 8.7, 20.43], [-0.28, 4.42, 33.21], [0.58, 1.81, 33.21], [-1.14, 2.68, 31.6], [1.45, 3.55, 31.49], [-0.29, 4.41, 29.65], [0.58, 1.81, 29.65], [-1.15, 2.68, 27.87], [1.45, 3.55, 27.87], [-0.29, 4.41, 26.03], [0.58, 1.81, 26.03], [-1.14, 2.73, 24.25], [1.4, 3.58, 24.21], [-0.25, 4.42, 22.3], [0.58, 1.82, 22.41], [-1.19, 2.57, 20.7], [1.6, 3.43, 20.5], [1.45, 7.89, 33.21], [2.32, 5.28, 33.21], [0.59, 6.15, 31.6], [3.18, 7.01, 31.49], [1.45, 7.88, 29.65], [2.31, 5.28, 29.65], [0.58, 6.15, 27.87], [3.18, 7.02, 27.87], [1.45, 7.88, 26.03], [2.32, 5.28, 26.03], [0.53, 6.12, 24.24], [3.22, 6.99, 24.23], [1.47, 7.91, 22.48], [2.3, 5.29, 22.41], [0.73, 6.33, 20.72], [3.21, 7.04, 20.53]], "largest_force_eV_per_A": 0.025}, "notes_on_the_results": {"warnings": ["The joined cell has rearranged, moving an atom of Rh in SmRh by 1.3 Å, and another search could end elsewhere."]}, "run_times": ["structure search with the learned potential PET-MAD and D3 (104 atoms): 403 s on 16 vCPUs (Intel Xeon).", "r²SCAN+rVV10 relaxation of a slab in our DFT code, 7 runs (40 to 104 atoms): 29 to 340 s each on 16 vCPUs (AMD EPYC).", "r²SCAN+rVV10 single point of a slab in our DFT code, 7 runs (40 to 104 atoms): 23 to 295 s each on 16 vCPUs (AMD EPYC)."]}